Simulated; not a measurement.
{"formula": "CoPS", "space_group": "Pca2_1", "property": "Pockels effect", "method": {"name": "r²SCAN perturbation theory for χ⁽²⁾, the Raman tensors, the Born charges and the vibrations at Γ, in a clamped cell at 0 K and at low optical frequency", "program": "The DFT code, with our own scripts for combining those by Veithen, Gonze and Ghosez's formula", "known_error": "In our tests on three crystals whose gaps in r²SCAN are under 1.5 eV, CdSe's r was 0.9 times the measured one, GaAs's 1.4 times, and CuCl's had the wrong sign."}, "notes": ["r is in Voigt's notation, with x, y and z along a, b and c. Symmetry gives the entries that aren't listed, and all change sign in the inverted crystal.", "Each largest value is over all polarisations of the light and directions of the field. The field's sense, which isn't given, is the one that makes r positive, and its parts' signs follow that.", "A field E changes the refractive index n by −n³rE/2.", "The remaining notes are on the crystal's structure and ground state.", "The gap in r²SCAN is typically 20 to 30% too narrow, by our tests."], "values": {"largest_r_pm_per_V": 0.99, "largest_n3r_pm_per_V": 68.2, "largest_n3r_over_the_permittivity_along_the_field_pm_per_V": 3.28, "of_the_largest_r": {"light_polarised": "along c", "field": "along c", "electrons_part_pm_per_V": 0.64, "ions_part_pm_per_V": 0.35, "clamped_permittivity_along_the_field": 20.8, "vibrations_that_give_most": [{"frequency_cm-1": 399, "part_pm_per_V": 0.17, "kinetic_energy": "45% on Co, 42% on P and 14% on S"}, {"frequency_cm-1": 331, "part_pm_per_V": 0.11, "kinetic_energy": "71% on S and 27% on P"}]}, "r_pm_per_V": {"r33": -0.99, "r23": 0.58, "r42": 0.34, "r13": 0.3, "r51": 0.2}, "electrons_parts_pm_per_V": {"r33": -0.64, "r23": 0.31, "r42": 0.31, "r13": 0.24, "r51": 0.24}, "ions_parts_pm_per_V": {"r33": -0.35, "r23": 0.27, "r42": 0.03, "r13": 0.05, "r51": -0.04}, "refractive_indices_for_light_polarised": {"along a": 4.087, "along b": 4.07, "along c": 4.098}}, "structure": {"cell": {"a": 5.401, "b": 5.422, "c": 5.39}, "sites": [["Co", "4a", 0.0044, 0.2464, 0], ["P", "4a", 0.1152, 0.1307, 0.3835], ["S", "4a", 0.1143, 0.6373, 0.1119]], "relaxed_in": "r²SCAN", "starting_structure": "a calculated one from the Open Quantum Materials Database"}, "ground_state": {"method": "r²SCAN", "program": "dft", "energy_above_hull_meV_per_atom": 0, "magnetic_order": "none"}, "notes_on_the_results": {"notes": ["The electrons' response keeps r²SCAN's own gap, which is about 1.4 eV on its k-mesh, though a mesh can miss the band edges. The cell is clamped, as above its acoustic resonances, so the part that a piezoelectric strain adds is left out.", "The product n³r is largest for about the same light and field as r.", "The ratio of n³r to the clamped permittivity along the field is largest for about the same light and field as r."]}, "run_times": {"this_property": ["r²SCAN DFPT Raman tensors and χ⁽²⁾ with their ground state (12 atoms, 5×5×5 k-mesh, 7×7×7 k-mesh for the density and further k-points of its own for the field's response): 4.9 min on 16 vCPUs (Intel Xeon).", "r²SCAN DFPT Γ-point phonons, permittivity and Born charges with their ground state (12 atoms, 96 k-points, further k-points of its own for the field's response): 28 s on 16 vCPUs (AMD EPYC).", "Together these used 86 vCPU-minutes."]}}